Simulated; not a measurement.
{"what": "Modifying a surface, as before an etch: N replaced by 3 Cl, on bare HfN(100)", "coverage": "2 exchanges in the cell, which is 2.5 per nm², or 1/4 for each (1×1) cell of the unreconstructed face", "series": "The coverage changes, through 1, 2 and 4 in the cell.", "method": "Plane-wave PAW DFT in our DFT code, with a smooth cutoff centred on 570 eV, a shifted 4×4 mesh, a dipole correction, and Gaussian smearing of 0.2 eV, extrapolated to zero. Slabs and gases were relaxed in r²SCAN+rVV10. RPBE and rev-vdW-DF2 are single points on the r²SCAN+rVV10 structures and lattice, and of those only rev-vdW-DF2 has dispersion. The cell keeps the untreated lattice, so a modified layer can be strained. Energies have no zero-point, thermal or spin–orbit terms, and none is a barrier. Each slab's energy had a search for lower electronic states, spin-polarised ones included. Each gas is the lowest of a few shapes, in each functional's own lowest spin, which needn't be the measured ground state.", "starting_surface": "Hf₃₂N₃₂, over 81.5 Å². The slab was cut from the bulk crystal, with 4 atomic layers. The lowest 2 are held at the bulk's places.", "search": "Basin hopping with short anneals, on the learned potentials PET-MAD-XS and PET-MAD-S (1.6), which have no spin, tried 7,580 structures, with the added atoms on the surface, in its bonds and beneath it. The lowest structures on like materials and with other added elements were also tried here, first on a learned potential. The surface's own atoms could move, but none was added or lost beyond the exchange, which fixes only the net composition. A structure didn't count if a molecule had come off, if two like added atoms had bonded, if one lay among the held atoms, or if it stood over 6 Å above the starting top. DFT calculated 16 of them and relaxed 6, with PET-MAD-S choosing the optimiser's steps. DFT ranked them without spin, apart from the few that had a search for lower states. The lowest in this cell needn't be the real surface's form, nor one that it can reach.", "known_errors": "This surface's values haven't been checked against measurements. On elemental metals, r²SCAN+rVV10 overbound 14 measured adatoms by a mean 12% of their bonds (0.41 eV), and RPBE erred by 5%. Against nine measured enthalpies of reactions among main-group gases, the bare electronic energies were off by a mean 2% (0.16 eV) in r²SCAN+rVV10, 8% in RPBE, 5% in rev-vdW-DF2 and 2% in HSE06. Against four of tungsten's fluorides, which also lack spin–orbit coupling, r²SCAN+rVV10 overbound by a mean 7% (0.9 eV). Removal energies haven't been checked against measurements, and aren't etch rates. They can jump by several eV between coverages, with how well the hole heals. Of about 1,600 whose remaining atoms another calculation also reached, a fifth were over 10% lower with the rest in its lowest known form. RPBE's removal energies can be far below the others'. In one test each on Si, TiN and HfO₂, relaxing the slabs in RPBE at its own volume raised them by 1, 5 and 19% (up to 0.65 eV), which closed under a fifth of that difference. A second search, twice as hard and from another seed, ended over 0.05 eV a cell above or below the first in 3 of 78 plain overlayers, and in 33 of 76 rebuilt layers. Those 33 differed by a median 3% of the mean reaction energy (0.04 eV), and four by over 10%. On the same structures and one k-point, VASP differed from our DFT code by a mean 0.7% in both 173 reaction energies (0.01 eV) and 100 removal energies (0.03 eV).", "doubts": ["Some of these results are doubtful; see the notes after them."], "lowest_structure_in_r²SCAN+rVV10": "The added atoms lie on the surface, and break none of its back bonds.", "reaction_energies_eV (negative is downhill)": [{"reaction": "N(surface) + 3 HCl(g) → 3 Cl(surface) + NH₃(g)", "mean_from_the_starting_surface": {"r²SCAN+rVV10": -4.93, "RPBE": -3.44, "rev-vdW-DF2": -4.18}, "methods_on_its_sign": "they agree", "mean_from_1_to_2_in_the_cell": {"r²SCAN+rVV10": -4.39, "RPBE": -2.48, "rev-vdW-DF2": -3.89}}, {"reaction": "N(surface) + 3/2 Cl₂(g) → 3 Cl(surface) + 1/2 N₂(g)", "mean_from_the_starting_surface": {"r²SCAN+rVV10": -6.82, "RPBE": -5.35, "rev-vdW-DF2": -5.92}, "methods_on_its_sign": "they agree"}], "taking_off_an_atom": {"about": "The energy to take one atom of the surface into the gas, alone or with ligands from within 5 Å. PET-MAD-S ranked up to 12 unlike atoms that have enough within that reach, mostly with only their own and the nearest others, and DFT relaxed what the easiest of those left behind. That had no further search, so each value is an upper bound on its reaction's energy in this cell. A lone atom was taken from a modified site. Bonds and moves are net changes, since a like atom can drop into the hole. Only these products were tried.", "from_this_surface": [{"leaves_as": "HfCl(g)", "its_unpaired_electrons_in_r²SCAN+rVV10": 1, "energy_eV": {"r²SCAN+rVV10": 7.39, "RPBE": 5.29, "rev-vdW-DF2": 7.0}, "methods_on_the_sign": "they agree", "bonds_cut": {"Hf–N": 3, "Hf–Cl": 2}, "net_bonds_gained_by_the_rest": {"Hf–Cl": 1}, "its_ligands": "It had 1 of its 1 ligand already.", "atoms_tried": 4, "largest_move_of_the_rest_Å": 1.51, "doubts": ["Some of these results are doubtful; see the notes after them."], "notes_on_the_results": {"doubts": ["It's magnetic in r²SCAN+rVV10 (1.2 μB over all atoms) but hardly or not at all in RPBE, so that may be r²SCAN's known excess of magnetism."]}}, {"leaves_as": "HfCl₄(g)", "its_unpaired_electrons_in_r²SCAN+rVV10": 0, "energy_eV": {"r²SCAN+rVV10": 5.65, "RPBE": 2.55, "rev-vdW-DF2": 4.93}, "methods_on_the_sign": "they agree", "bonds_cut": {"Hf–N": 3, "Hf–Cl": 5}, "its_ligands": "It had 2 of its 4 ligands, and took 2 from other atoms.", "atoms_tried": 3, "largest_move_of_the_rest_Å": 1.11, "doubts": ["Some of these results are doubtful; see the notes after them."], "notes_on_the_results": {"doubts": ["It's magnetic in r²SCAN+rVV10 (1.0 μB over all atoms) but hardly or not at all in RPBE, so that may be r²SCAN's known excess of magnetism."]}}], "from_the_starting_surface": [{"leaves_as": "Hf(g)", "its_unpaired_electrons_in_r²SCAN+rVV10": 2, "energy_eV": {"r²SCAN+rVV10": 8.68, "RPBE": 7.59, "rev-vdW-DF2": 8.72}, "methods_on_the_sign": "they agree", "bonds_cut": {"Hf–N": 5}, "atoms_tried": 1, "largest_move_of_the_rest_Å": 0.16}]}, "the_modified_layer": {"about": "All in r²SCAN+rVV10, as means over each group. For the surface's own atoms, two numbers are the values before and after the modification. Bonds are judged by distance. A back bond joins two of the starting surface's atoms, other than H and terminal groups, and counts as broken once it's 25% longer or another atom has gone into it. ICOHP (more negative for a stronger covalent bond, and not a bond energy) and the bond order ICOBI come from our DFT code's own, still provisional projection, and compare only between bonds of the same elements. Bader's charges are left out where their basins are in doubt. Löwdin's depend on the projection, and show only trends.", "added_atoms": [{"atoms": "4 Cl, bonded to 2 Hf", "height_over_those_Å": 2.0, "Bader_charge_e": -0.68, "Löwdin_charge_e": -0.23, "Cl–Hf": {"length_Å": 2.58, "range_Å": [2.51, 2.65], "ICOHP_eV": -3.45, "ICOBI": 0.53}}, {"atoms": "2 Cl, bonded to 1 Hf", "height_over_those_Å": 2.36, "Bader_charge_e": -0.65, "Löwdin_charge_e": -0.28, "Cl–Hf": {"length_Å": 2.374, "ICOHP_eV": -5.65, "ICOBI": 0.9}}], "lowest_and_highest_added_atom_over_the_starting_top_Å": [2.02, 2.4], "mean_distance_to_the_nearest_like_added_atom_Å": {"Cl": 3.24}, "the_surface's_atoms": [{"atoms": "6 Hf, bonded to 1 Cl of the added atoms", "rise_Å": 0.14, "Bader_charge_e": [2.04, 2.04], "change_of_Löwdin_charge_e": 0.02, "back_bonds_an_atom": {"before": 5.0, "kept": 4.3, "lost_in_the_exchange": 0.7}, "kept_back_bonds": {"to": "N", "length_Å": [2.235, 2.242], "ICOHP_eV": [-4.1, -3.88], "ICOBI": [0.589, 0.535]}}, {"atoms": "2 Hf, bonded to 2 Cl of the added atoms", "rise_Å": 0.26, "Bader_charge_e": [2.04, 1.77], "change_of_Löwdin_charge_e": -0.06, "back_bonds_an_atom": {"before": 5.0, "kept": 3.0, "lost_in_the_exchange": 2.0}, "kept_back_bonds": {"to": "N", "length_Å": [2.222, 2.256], "ICOHP_eV": [-4.14, -3.63], "ICOBI": [0.6, 0.531]}}], "broken_back_bonds_in_the_cell": 0, "the_cell's_net_and_summed_absolute_moments_μB": {"after": [0.92, 0.9], "note": "0.9 of that last sum lies on the held atoms at the slab's back, and not in the modified layer."}}, "levels_eV": {"work_function_before_and_after": {"r²SCAN+rVV10": [2.45, 5.14], "RPBE": [2.22, 4.97], "rev-vdW-DF2": [2.84, 5.29]}, "its_change": {"r²SCAN+rVV10": 2.69, "RPBE": 2.75, "rev-vdW-DF2": 2.45}}, "other_structures": {"others_that_r²SCAN+rVV10_relaxed_to_within_0.01_to_0.2_eV_a_cell": 3, "some_with_other_sites_or_bonds (which needn't be the next lowest)": [{"r²SCAN+rVV10_energy_above_this_one_eV_a_cell": 0.07, "added_atoms": "4 Cl bonded to 1 Hf; 2 Cl bonded to 2 Hf. Broken bonds of the surface's own: 0."}]}, "structure": {"about": "Relaxed in r²SCAN+rVV10, in Cartesian Å, and without its 32 deepest atoms.", "cell": [[9.03, 0.0, 0.0], [0.0, 9.03, 0.0], [0.0, 0.0, 26.0]], "added": ["Cl 6.64 2.12 11.24", "Cl 0.14 4.65 11.24", "Cl 3.20 1.23 10.86", "Cl 5.75 7.71 10.86", "Cl 1.02 8.09 10.86", "Cl 3.58 5.54 10.86"], "others": ["Hf 4.66 0.15 8.95", "Hf 2.11 6.62 8.95", "Hf 6.82 2.31 8.88", "Hf 8.98 4.47 8.88", "Hf 2.26 2.30 8.79", "Hf 6.81 6.77 8.79", "Hf 8.99 9.03 8.79", "Hf 4.51 4.47 8.79", "N 0.03 2.22 8.74", "N 6.74 4.55 8.74", "N 2.18 4.44 8.63", "N 4.60 2.34 8.63", "N 8.95 6.69 8.63", "N 6.85 0.08 8.63", "Hf 4.47 6.82 6.63", "Hf 2.30 8.99 6.63", "N 2.24 6.75 6.61", "N 4.54 0.02 6.61", "N 9.03 9.03 6.58", "N 2.26 2.26 6.58", "N 4.51 4.51 6.58", "N 6.78 6.78 6.58", "N 6.79 2.28 6.57", "N 9.01 4.50 6.57", "Hf 0.02 6.77 6.48", "Hf 4.51 2.24 6.48", "Hf 6.76 9.03 6.48", "Hf 2.26 4.53 6.48", "Hf 0.02 2.24 6.46", "Hf 6.75 4.53 6.46"]}, "notes_on_the_results": {"doubts": ["It's magnetic in r²SCAN+rVV10 (0.9 μB over all atoms) but hardly or not at all in RPBE, so that may be r²SCAN's known excess of magnetism."]}, "run_times": ["r²SCAN+rVV10 relaxation of the starting surface in our DFT code, with other functionals' single points (64 atoms): 7,246 s on 16 vCPUs (Intel Xeon).", "r²SCAN+rVV10 relaxations of a gas in our DFT code, with other functionals' single points, 7 runs (1 to 5 atoms): 56 to 4,116 s each on 8 vCPUs (AMD EPYC, AMD EPYC 9755, Intel Xeon).", "relaxations with the treatment undone, on the learned potential PET-MAD-S (1.6): 69 s on 32 vCPUs (AMD EPYC 9755).", "r²SCAN+rVV10 relaxations of the surfaces that products leave behind, in our DFT code, with other functionals' single points, 3 runs (63 to 66 atoms): 1,274 to 8,175 s each on 32 vCPUs (AMD EPYC, AMD EPYC 9755).", "basin hopping on the learned potentials PET-MAD-XS and PET-MAD-S (1.6), 2 runs (68 atoms): 819 to 1,301 s each on 16 vCPUs (AMD EPYC).", "r²SCAN+rVV10 relaxations of a coverage's candidates in our DFT code, with other functionals' single points (68 atoms): 8,786 s on 32 vCPUs (Intel Xeon 6975P-C).", "relaxations with a learned potential, and not DFT (68 atoms): 1 s on one shared H100."]}